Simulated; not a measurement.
{"formula": "Pd4Au3In", "space_group": "I4/mmm", "property": "electron–phonon coupling and superconductivity", "method": {"name": "Harmonic phonons and their coupling to the electrons by linear response in PBEsol, with spin–orbit coupling, and then the isotropic Eliashberg equations, with an assumed μ* of 0.13, the conventional value (arXiv:cond-mat/9604124), which we take at the phonons' root mean square energy", "program": "dft", "known_error": "In our tests on 11 heavy superconductors it gave 0.4 to 3.4 times the measured transition temperatures, and typically 0.8 times."}, "notes": ["The mesh of phonons stands for a supercell 12 Å wide. The electrons' smearing of 0.4 eV, with which the phonons were calculated, can hide a weak charge-density wave. For the sums over the Fermi surface, the phonons and their coupling were interpolated onto a much denser mesh.", "A transition temperature of zero means that none was found down to 0.1 K.", "It's in PBEsol since we don't run r²SCAN's linear response with spin–orbit coupling."], "caution": "Some of these results are doubtful; see the notes after them.", "structure": {"cell": {"a": 4.227, "c": 14.701}, "sites": [["Pd", "8g", 0, 0.5, 0.1237], ["Au", "2a", 0, 0, 0], ["Au", "4e", 0, 0, 0.2491], ["In", "2b", 0, 0, 0.5]], "relaxed_in": "r²SCAN", "starting_structure": "a calculated one from the Alexandria database"}, "values": {"electron_phonon_coupling_lambda": 0.08, "lambda_by_the_element_that_moves": {"Pd": 0.03, "Au": 0.03, "In": 0.01}, "three_lowest_branches_share_of_lambda_percent": 25, "most_strongly_coupled_share_of_the_zone_that_gives_half_of_lambda_percent": 40, "superconducting_temperature_K": 0.0, "superconducting_temperature_at_other_mu_star_K": {"0.10": 0, "0.16": 0}, "superconducting_temperature_anisotropic_K": 0.0, "sommerfeld_coefficient_with_phonon_enhancement_mJ_per_K2_per_mol_of_formula_units": 3.7, "states_of_both_spins_at_fermi_level_per_eV_per_atom": 0.18, "plasma_energy_eV": 4.0, "root_mean_square_fermi_speed_1e6_m_per_s": 0.72, "coupling_weighted_logarithmic_mean_phonon_energy_meV": 11, "coupling_weighted_root_mean_square_phonon_energy_meV": 14, "lambda_times_mean_square_phonon_energy_meV2": 14, "phonon_energy_below_which_half_of_lambda_lies_meV": 12, "highest_phonon_energy_meV": 24}, "ground_state": {"method": "r²SCAN", "program": "dft", "energy_above_hull_meV_per_atom": 0, "magnetic_order": "none"}, "notes_on_the_results": {"notes": ["The values aren't for the structure given, but for the one to which it relaxes again in PBEsol without spin–orbit coupling, where its volume is 2.6% smaller.", "With an eighth of the points on the mesh for the Fermi surface, λ comes out within 1%. The full mesh's density of states is within 3% of the converged one. The phonons' own mesh wasn't refined. The phonons were calculated directly at none of the wavevectors that would double the primitive cell, so an instability there could be missed."]}, "run_times": {"this_property": ["PBEsol single point, 2 runs (8 atoms): 8 s (64 k-points) and 20 s (800 k-points) on 4 vCPUs (Intel Xeon).", "PBEsol relaxation (8 atoms, 400 k-points, 6 steps): 22 s on 4 vCPUs (Intel Xeon).", "PBEsol+SOC DFPT electron–phonon coupling with its ground state, Boltzmann resistivity and Eliashberg equations (8 atoms, 243 k-points, 9-point q-mesh, 4,608-point fine k- and q-mesh): 2.1 h on 60 vCPUs (Intel Xeon).", "Together these used 125 vCPU-hours."]}}